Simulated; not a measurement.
{"formula": "Pt3AuB", "space_group": "C2/m", "property": "Mössbauer parameters", "of": {"nucleus": "197Au"}, "method": {"name": "r²SCAN", "program": "dft", "known_error": "Those of linear gold(I) were 11 to 38% too small, and those of square-planar gold(III) up to 1.9 mm/s off, most of all where the measured one is near zero."}, "notes": ["Spin–orbit coupling is left out, which can move the gradients at and beside Pt and Au. In our tests it moved some heavy elements' by next to nothing, and Bi's in Bi₂Se₃ by over half."], "structure": {"cell": {"a": 9.714, "b": 5.66, "c": 5.535, "beta": 107.2}, "sites": [["Pt", "4i", 0.0447, 0, 0.268], ["Pt", "8j", 0.2059, 0.2472, 0.7311], ["Au", "4i", 0.456, 0, 0.7331], ["B", "4i", 0.1687, 0, 0.0013]], "relaxed_in": "r²SCAN", "starting_structure": "a calculated one from the Alexandria database"}, "values": {"sites": {"Au": {"isomer_shift_mm_per_s": null, "quadrupole_splitting_mm_per_s": 1.24, "Vzz_1e21_V_per_m2": 11.7, "asymmetry": 0, "Vzz_axis": "towards a neighbouring Au"}}}, "ground_state": {"method": "r²SCAN", "program": "dft", "energy_above_hull_meV_per_atom": 0, "magnetic_order": "none"}, "notes_on_the_results": {"notes": ["The parameters are for atoms at rest. Velocities are for the γ ray of 77.3 keV. The splitting has the sign of eQVzz, for the ground level's tabulated quadrupole moment Q of +547 mb (Stone, IAEA, INDC(NDS)-0833, 2021).", "At Au the isomer shift comes out as −0.52 mm/s.", "By Löwdin's projections in the DFT code, Au's d orbitals hold 9.72 electrons, and dxy + dx²−y² − (dxz + dyz)/2 − dz² is −0.04, with z along the axis of Vzz. These counts move charge from anions to cations, so they compare only between sites with like neighbours, and to about 0.03 electron. A positive imbalance makes Vzz more positive, but uneven p orbitals, which aren't counted, often outweigh it.", "The isomer shift is against a source in Pt, from the density at the nucleus by a straight line that is fitted to the measured shifts of 12 sites. It misses those by nearly a fifth of their range, so the shift isn't given as a value."]}, "run_times": {"this_property": ["r²SCAN single point with electric field gradients (10 atoms, 2,700 k-points): 1.8 min on 16 vCPUs (Intel Xeon).", "r²SCAN single point with electric field gradients on a coarser k-mesh as a check (10 atoms, 1,404 k-points): 3.8 min on 4 vCPUs (Intel Xeon).", "r²SCAN single point (10 atoms, 675 k-points): 18 s on 16 vCPUs (AMD EPYC).", "Together these used 49 vCPU-minutes."]}}